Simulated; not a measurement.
{"material": "amorphous SiO₂/largely crystalline HfO₂ with an oxide layer of 75% Te and 25% Sr", "family": "dipole layers between amorphous silica and largely crystalline hafnia", "design": {"dopant": "Sr", "codopant": "Te", "share": 75}, "added_cations_1e14_per_cm2": {"Sr": 1.81, "Te": 5.44}, "method": "Learned potentials made this structure. NEP89 quenched the two films, and PET-MAD relaxed them, and then, with every mass set to 25 u, melted the middle of the stack at 5000 K, held it at 3200 K for 4.5 ps, cooled it to 1400 K in 9 ps and then to 100 K, and relaxed it. r²SCAN at 500 eV (PAW, Γ point, dipole correction) then relaxed it for up to 12 steps, towards 0.12 eV/Å. Atoms tagged 0 stayed where the potentials put them, and those tagged 2 moved as one body. The undoped stacks' and crystalline oxides' values were calculated beforehand in the DFT code, with the same PAW files. A threshold shift is the vacuum step of a blank, which is the same stack with a layer of HfO₂, less this stack's.", "check_against_measurements": "This method missed its check: for six elements, differences between mean shifts were 0.32 V off, where 0.25 was allowed and predicting no change gives 0.44. That supports a large change's direction, and not its size. The other quantities are unchecked. Measured with Sr alone, in other stacks: the most negative of five caps of unknown dose (Kirsch et al., Applied Physics Letters, 2008), whose shifts were 0.25 to 0.6 V in size (Sivasubramani et al., VLSI Symposium 2007). No measured shift was compared for Te.", "limits": "There is no silicon channel, gate metal or fixed charge, and the layer was put at the interface by hand. The potentials have no explicit long-range electrostatics. PET-MAD's energies favour large dipoles more than r²SCAN's do, so it probably exaggerates differences between layers. The slab's free faces can set its gap. The melt's height is fixed by an assumed volume for each oxide, which the added thickness mostly repeats.", "note": "This is one small glass. Its step scatters from glass to glass by 0.6 to 1.2 V, depending on the layer, so only the mean of many is a prediction. A state's shares are as the DFT code divides it among the atoms, and another division would give other shares.", "zero_of_the_shifts": "The blank only adds HfO₂ to HfO₂, which should shift nothing, yet its vacuum step lies 0.26 ± 0.05 V from that of the stack with no layer, for an unknown cause. So the zero of these shifts is unsure by about that much, and those from the blank were mostly more negative than the measured ones.", "threshold_shift_of_all_cells_V": {"mean": -0.873, "standard_error": 0.079, "cells": 127, "mean_from_the_stack_with_no_layer": -0.61}, "r2SCAN": {"vacuum_step_hafnia_less_silica_eV": -0.866, "slab_gap_eV": 2.682, "highest_filled_state_shares": {"Si": 0.0, "O": 0.74, "Hf": 0.06, "Te": 0.2, "Sr": 0.0}, "lowest_empty_state_shares": {"Si": 0.0, "O": 0.43, "Hf": 0.05, "Te": 0.51, "Sr": 0.01}, "threshold_shift_V": -1.155, "largest_force_left_eV_per_angstrom": 0.096, "dopants": {"Sr": {"effective_coordination_number": 5.55, "oxygen_bond_angstrom": 2.549, "share_of_its_oxygens_on_Si": 0.18, "share_of_its_oxygens_on_Hf": 0.82}, "Te": {"effective_coordination_number": 3.84, "oxygen_bond_angstrom": 1.975, "share_of_its_oxygens_on_Si": 0.18, "share_of_its_oxygens_on_Hf": 0.64}}, "Si_O_Si_bridges": 45, "oxygens_on_one_Si": 6, "O_O_bonds": 0}, "structure_from_the_learned_potentials": {"cell_angstrom": [10.5, 10.5, 30.0], "elements": "Si O O Si O O Si O O O O O O O O O O O Si Si O Si O O O O Si Si O O Si O O Si Si O Si O Si Si O O O O Si Si O O O O O O O Si Si O O O Si Si Si O O Si O O O Si O O O Si O Hf Hf O Hf O O O Hf O O Hf O O O O O O Hf Hf Hf O O O O Hf O Hf Hf O O Hf Hf O O Hf O Hf Hf O Hf O Hf O Hf O O O O O Hf O O Hf O O O Hf O O O O O O O O O O O Hf O Hf Te O O O Te O O Te O Sr O O O O O O Te O Te Sr Te O", "tags": "1101100101110010011011110110010001000101000001111001001000110110100010101112221221122122211212112222111212211222211211112211221211212112212211121111111111111111111111", "positions_angstrom": [[4.019, 9.795, 11.697], [3.54, 6.957, 9.715], [6.627, 9.704, 5.556], [8.89, 0.748, 11.102], [7.592, 6.43, 12.416], [6.718, 4.893, 7.75], [4.509, 2.993, 8.463], [5.883, 2.943, 9.347], [7.6, 8.615, 7.848], [0.978, 10.328, 15.735], [5.311, 5.963, 11.363], [3.434, 4.039, 16.919], [5.556, 5.339, 5.413], [1.045, 4.351, 6.073], [4.204, 9.934, 10.086], [8.348, 3.036, 8.413], [1.243, 9.675, 5.687], [7.482, 4.948, 10.202], [1.164, 5.603, 11.401], [0.204, 8.68, 6.463], [3.985, 8.177, 12.009], [6.745, 0.147, 13.167], [2.572, 10.418, 12.176], [0.857, 6.738, 10.255], [4.457, 6.346, 7.532], [7.735, 1.06, 12.201], [3.889, 6.724, 11.265], [7.862, 9.688, 6.633], [9.864, 2.401, 6.376], [0.75, 4.128, 10.819], [4.021, 10.445, 8.572], [7.293, 3.114, 5.965], [2.915, 6.08, 5.439], [0.515, 2.745, 9.987], [3.371, 5.82, 8.595], [4.822, 3.277, 6.883], [7.117, 3.914, 8.993], [8.153, 10.215, 10.031], [1.555, 5.878, 6.329], [6.862, 6.247, 10.953], [3.652, 4.265, 9.012], [3.831, 10.454, 5.452], [1.917, 5.953, 7.91], [3.85, 1.557, 8.662], [6.113, 4.17, 6.411], [1.248, 0.112, 11.23], [6.839, 7.678, 10.156], [0.534, 5.835, 12.877], [5.197, 0.042, 12.52], [1.891, 1.73, 6.305], [5.171, 9.845, 7.591], [1.503, 1.524, 10.453], [8.015, 0.734, 7.121], [0.844, 2.901, 6.81], [1.008, 5.803, 14.47], [9.223, 9.119, 5.955], [2.683, 10.059, 7.737], [0.941, 3.118, 8.423], [0.365, 8.162, 9.575], [7.928, 8.683, 9.458], [2.395, 0.167, 6.25], [2.76, 5.691, 11.752], [10.234, 0.134, 11.852], [8.362, 2.306, 6.942], [1.256, 9.273, 10.331], [4.749, 7.971, 5.533], [0.517, 7.113, 6.072], [4.431, 6.442, 5.918], [9.302, 7.957, 9.874], [0.293, 8.938, 8.07], [9.534, 2.092, 10.386], [5.069, 9.499, 5.992], [7.778, 5.567, 18.801], [9.102, 0.297, 19.216], [0.292, 8.592, 16.562], [3.622, 9.113, 22.768], [4.739, 7.364, 23.057], [6.104, 0.361, 24.529], [2.274, 7.386, 20.764], [3.62, 5.618, 22.768], [4.737, 0.363, 23.054], [2.667, 5.803, 14.605], [7.644, 7.422, 15.065], [7.403, 9.107, 24.158], [3.622, 2.115, 22.766], [2.495, 5.757, 18.886], [8.872, 5.61, 22.769], [6.148, 2.107, 22.571], [8.547, 0.357, 24.579], [7.993, 9.062, 19.01], [8.975, 7.198, 19.22], [2.154, 9.111, 24.162], [1.131, 5.644, 20.447], [3.298, 3.865, 24.581], [2.386, 2.269, 18.778], [4.951, 3.936, 20.89], [8.547, 3.856, 24.578], [4.737, 3.866, 23.054], [8.552, 7.359, 24.586], [7.399, 2.106, 24.155], [3.64, 0.626, 19.031], [0.161, 9.332, 18.703], [3.279, 0.524, 16.985], [2.151, 2.113, 24.157], [3.736, 7.327, 19.324], [0.855, 3.864, 24.53], [8.874, 9.107, 22.768], [1.296, 9.198, 20.442], [5.009, 5.623, 18.909], [9.991, 7.359, 23.06], [9.987, 3.858, 23.055], [0.902, 9.102, 22.577], [7.402, 5.608, 24.158], [7.531, 3.804, 20.573], [6.49, 9.076, 20.472], [3.303, 7.366, 24.587], [1.126, 2.207, 20.467], [5.466, 8.538, 18.643], [10.266, 2.101, 18.967], [2.301, 0.524, 20.613], [6.15, 9.105, 22.573], [6.11, 7.359, 24.531], [9.003, 3.841, 19.124], [4.984, 0.162, 20.661], [6.105, 3.862, 24.529], [2.151, 5.614, 24.16], [2.276, 3.928, 20.647], [0.898, 2.107, 22.573], [10.228, 3.852, 20.908], [3.666, 3.976, 19.097], [6.15, 5.609, 22.572], [8.879, 3.355, 17.046], [0.9, 5.607, 22.575], [10.284, 5.476, 18.928], [10.302, 0.298, 20.895], [3.298, 0.365, 24.579], [8.871, 2.106, 22.765], [8.872, 0.481, 17.016], [0.86, 7.358, 24.536], [0.856, 0.363, 24.53], [10.27, 7.407, 20.814], [6.369, 5.556, 20.408], [7.622, 0.329, 20.688], [9.988, 0.358, 23.055], [7.508, 1.768, 16.726], [9.282, 7.52, 17.279], [2.933, 9.175, 19.117], [4.908, 2.303, 18.841], [6.319, 2.085, 20.396], [4.982, 7.382, 20.915], [7.49, 7.27, 20.701], [3.91, 5.715, 16.114], [0.372, 7.166, 15.136], [8.768, 5.544, 15.98], [5.465, 5.367, 15.201], [4.862, 8.765, 15.934], [0.406, 4.525, 15.229], [7.295, 9.102, 12.932], [2.292, 8.278, 16.71], [6.116, 0.341, 17.494], [6.507, 7.49, 13.656], [6.775, 0.584, 14.698], [2.942, 9.757, 15.661], [0.989, 2.527, 16.623], [6.41, 9.034, 16.997], [7.696, 1.998, 18.753]]}, "structure_after_r2SCAN": {"cell_angstrom": [10.5, 10.5, 30.0], "elements": "Si O O Si O O Si O O O O O O O O O O O Si Si O Si O O O O Si Si O O Si O O Si Si O Si O Si Si O O O O Si Si O O O O O O O Si Si O O O Si Si Si O O Si O O O Si O O O Si O Hf Hf O Hf O O O Hf O O Hf O O O O O O Hf Hf Hf O O O O Hf O Hf Hf O O Hf Hf O O Hf O Hf Hf O Hf O Hf O Hf O O O O O Hf O O Hf O O O Hf O O O O O O O O O O O Hf O Hf Te O O O Te O O Te O Sr O O O O O O Te O Te Sr Te O", "tags": "1101100101110010011011110110010001000101000001111001001000110110100010101112221221122122211212112222111212211222211211112211221211212112212211121111111111111111111111", "positions_angstrom": [[3.969, 9.753, 11.673], [3.531, 6.989, 9.678], [6.627, 9.704, 5.556], [8.863, 0.718, 11.094], [7.506, 6.361, 12.464], [6.718, 4.893, 7.75], [4.509, 2.993, 8.463], [5.884, 2.944, 9.339], [7.6, 8.615, 7.848], [1.002, 10.573, 15.408], [5.27, 5.948, 11.31], [3.589, 4.396, 16.562], [5.556, 5.339, 5.413], [1.045, 4.351, 6.073], [4.188, 9.908, 10.071], [8.348, 3.036, 8.413], [1.243, 9.675, 5.687], [7.483, 4.929, 10.212], [1.128, 5.599, 11.301], [0.204, 8.68, 6.463], [3.849, 8.14, 11.978], [6.737, 0.022, 13.096], [2.55, 10.432, 12.149], [0.856, 6.713, 10.14], [4.457, 6.346, 7.532], [7.701, 1.02, 12.191], [3.84, 6.693, 11.223], [7.862, 9.688, 6.633], [9.864, 2.401, 6.376], [0.652, 4.117, 10.802], [4.021, 10.445, 8.572], [7.293, 3.114, 5.965], [2.915, 6.08, 5.439], [0.474, 2.728, 9.972], [3.371, 5.82, 8.595], [4.822, 3.277, 6.883], [7.117, 3.914, 8.993], [8.126, 10.194, 10.019], [1.555, 5.878, 6.329], [6.84, 6.214, 10.968], [3.652, 4.265, 9.012], [3.831, 10.454, 5.452], [1.917, 5.953, 7.91], [3.85, 1.557, 8.662], [6.113, 4.17, 6.411], [1.217, 0.104, 11.219], [6.844, 7.639, 10.158], [0.525, 5.998, 12.742], [5.176, -0.048, 12.488], [1.891, 1.73, 6.305], [5.171, 9.845, 7.591], [1.467, 1.515, 10.439], [8.015, 0.734, 7.121], [0.844, 2.901, 6.81], [1.108, 6.033, 14.295], [9.223, 9.119, 5.955], [2.683, 10.059, 7.737], [0.941, 3.118, 8.423], [0.354, 8.16, 9.555], [7.916, 8.659, 9.461], [2.395, 0.167, 6.25], [2.733, 5.589, 11.605], [10.207, 0.116, 11.845], [8.362, 2.306, 6.942], [1.238, 9.257, 10.335], [4.749, 7.971, 5.533], [0.517, 7.113, 6.072], [4.431, 6.442, 5.918], [9.297, 7.95, 9.87], [0.293, 8.938, 8.07], [9.502, 2.055, 10.365], [5.069, 9.499, 5.992], [7.793, 6.027, 18.465], [9.117, 0.752, 18.886], [0.424, 8.91, 16.339], [3.614, 9.585, 22.396], [4.732, 7.837, 22.685], [6.097, 0.834, 24.157], [2.302, 7.84, 20.354], [3.613, 6.09, 22.396], [4.73, 0.836, 22.682], [2.755, 6.107, 14.303], [7.283, 7.5, 15.111], [7.395, 9.579, 23.786], [3.614, 2.588, 22.394], [2.52, 6.212, 18.477], [8.865, 6.083, 22.397], [6.141, 2.58, 22.199], [8.539, 0.83, 24.207], [8.051, 9.532, 18.695], [8.966, 7.669, 18.885], [2.147, 9.584, 23.789], [1.158, 6.124, 20.064], [3.29, 4.337, 24.209], [2.406, 2.714, 18.404], [4.942, 4.442, 20.519], [8.539, 4.328, 24.206], [4.729, 4.338, 22.682], [8.544, 7.831, 24.213], [7.392, 2.579, 23.783], [3.679, 1.088, 18.668], [0.221, 9.772, 18.36], [3.286, 0.904, 16.614], [2.144, 2.586, 23.784], [3.767, 7.808, 18.887], [0.848, 4.336, 24.158], [8.866, 9.579, 22.396], [1.345, 9.665, 20.099], [5.038, 6.083, 18.506], [9.983, 7.831, 22.688], [9.979, 4.331, 22.683], [0.895, 9.574, 22.205], [7.394, 6.08, 23.786], [7.526, 4.274, 20.238], [6.48, 9.542, 20.073], [3.296, 7.838, 24.215], [1.15, 2.673, 20.104], [5.52, 9.007, 18.236], [10.273, 2.571, 18.623], [2.328, 1.005, 20.261], [6.143, 9.577, 22.201], [6.102, 7.831, 24.159], [9.018, 4.33, 18.819], [4.995, 0.63, 20.302], [6.098, 4.334, 24.157], [2.144, 6.086, 23.788], [2.277, 4.396, 20.273], [0.891, 2.58, 22.201], [10.233, 4.331, 20.541], [3.686, 4.438, 18.745], [6.142, 6.081, 22.2], [8.836, 3.816, 16.718], [0.892, 6.08, 22.203], [10.301, 5.95, 18.546], [10.319, 0.76, 20.531], [3.29, 0.837, 24.207], [8.864, 2.578, 22.393], [8.933, 1.026, 16.69], [0.853, 7.83, 24.164], [0.848, 0.836, 24.158], [10.286, 7.866, 20.452], [6.359, 6.046, 20.042], [7.618, 0.828, 20.319], [9.98, 0.83, 22.683], [7.547, 2.28, 16.468], [9.284, 8.01, 16.935], [2.966, 9.662, 18.784], [4.94, 2.777, 18.495], [6.328, 2.561, 20.052], [4.981, 7.849, 20.516], [7.493, 7.746, 20.354], [4.066, 5.991, 15.717], [0.481, 7.4, 14.947], [8.95, 5.971, 15.706], [5.435, 5.468, 14.585], [4.871, 9.146, 15.617], [0.567, 4.757, 15.079], [7.302, 9.01, 12.858], [2.444, 8.588, 16.468], [6.156, 0.829, 17.24], [6.324, 7.448, 13.581], [6.759, 0.433, 14.647], [3.026, 10.056, 15.357], [0.94, 2.682, 16.301], [6.48, 9.597, 16.522], [7.704, 2.505, 18.426]]}, "run_times": ["melt and quench of 2 cells with the learned potential PET-MAD, 64 runs (166 atoms): 2,461 to 4,590 s each on 4 vCPUs (AMD EPYC, Intel Xeon).", "r²SCAN relaxation, 128 runs (166 atoms): 135 to 1,340 s each on 16 vCPUs (AMD EPYC, Intel Xeon).", "HSE06 single point, 3 runs (166 atoms): 553 to 999 s each on 16 vCPUs (AMD EPYC, Intel Xeon)."]}